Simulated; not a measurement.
{"formula": "C14H18Br2HgN2", "space_group": "P-1", "property": "relaxed structure and formation energy", "method": {"name": "r²SCAN+rVV10", "program": "dft", "known_error": "On molecular and organic crystals with hydrogen in our tests, none with a Hubbard U, it put 14 formation energies 0.1 eV per atom below their measured enthalpies, and made volumes 5% too small, on average. Its competing phases and elements may have used any of our builds. Put on one zero, their energies agreed within 0.13 meV per atom in nine of ten, but about one magnetic run in fifty ended in another state."}, "notes": ["The values with spin–orbit coupling rest on a further run, with no atom moved. All the others leave it out.", "The hull is built from a list of measured and predicted phases of these elements, in the same method. Most of those were relaxed by a learned potential and then loosely by DFT, which in a few left the potential's cell as it was.", "The formation energy leaves out zero-point energy, which matters with so much hydrogen.", "The cohesive energy is relative to free atoms, and not to free molecules.", "An organic compound can lie far above the hull and still keep, since its bonds change only over high barriers.", "The groups are judged by their atoms' distances, and leave out bonds to metals.", "A label such as N1 counts that element's sites, in the structure's order.", "Our list of phases has no other structure of this formula, so none was compared.", "In a crystal of molecules, the gap in r²SCAN+rVV10 was typically 35 to 45% narrower than by G₀W₀ in our tests."], "values": {"formation_energy_eV_per_atom": -0.122, "energy_above_hull_meV_per_atom": 159, "cohesive_energy_eV_per_atom": 4.54, "band_gap_eV": 3.67, "gap_is_direct": true, "least_direct_gap_eV": 3.67, "density_g_per_cm3": 2.39, "volume_Å3_per_atom": 10.77, "magnetic_order": "none", "formation_energy_with_spin_orbit_eV_per_atom": -0.122, "band_gap_with_spin_orbit_eV": 3.63, "least_direct_gap_with_spin_orbit_eV": 3.63, "covalent_groups_of_non_metals_per_formula_unit": {"C7H9N": 2}, "dimensions_of_bonding": 0, "is_polar": false, "nearest_neighbours_Å": {"H–C": 1.09, "N–C": 1.33, "C–C": 1.39, "N–Hg": 2.41, "Hg–Br": 2.51}, "neighbours": {"N1 and N2": "2 C at 1.33 to 1.34 Å (119 to 120° apart) and 1 Hg at 2.41 to 2.46 Å", "H1, H2, H3, H4, H5, H6, H7, H8, H9, H10, H11, H12, H13, H14, H15, H16, H17 and H18": "1 C at 1.09 Å", "Hg": "2 N at 2.41 and 2.46 Å and 2 Br at 2.51 and 2.52 Å [HgN₂Br₂, with angles of 88, 99, 102 and 151°]", "C1 and C2": "1 H at 1.09 Å and 2 C at 1.39 Å (C–C–C 121°)", "C3, C5, C7 and C10": "1 H at 1.09 Å, 1 N at 1.33 to 1.34 Å and 1 C at 1.39 Å (N–C–C 122 to 123°)", "C4, C6, C8 and C9": "3 C at 1.39 to 1.50 Å", "C11, C12, C13 and C14": "3 H at 1.09 Å and 1 C at 1.49 to 1.50 Å", "Br1 and Br2": "1 Hg at 2.51 to 2.52 Å"}, "lowest_mixture_of_other_formulas": [{"formula": "CH4", "space_group": "I-43m", "share_of_atoms": 0.338, "formation_energy_eV_per_atom": -0.258, "structure_is_from": "the Materials Project"}, {"formula": "NH4Br", "space_group": "P-43m", "share_of_atoms": 0.324, "formation_energy_eV_per_atom": -0.6, "structure_is_from": "the Materials Project"}, {"formula": "C", "share_of_atoms": 0.311}, {"formula": "Hg", "share_of_atoms": 0.027}], "energy_above_that_mixture_meV_per_atom": 159}, "structure": {"cell": {"a": 7.914, "b": 8.723, "c": 12.23, "alpha": 77.03, "beta": 86.16, "gamma": 75.74}, "sites": [["N", "2i", 0.039, 0.2925, 0.0653], ["N", "2i", 0.0653, 0.0724, 0.33], ["H", "2i", 0.0091, 0.6443, 0.4595], ["H", "2i", 0.0421, 0.887, 0.1794], ["H", "2i", 0.2005, 0.8448, 0.6527], ["H", "2i", 0.2274, 0.6242, 0.9203], ["H", "2i", 0.2751, 0.9598, 0.835], ["H", "2i", 0.3017, 0.2013, 0.0432], ["H", "2i", 0.3154, 0.151, 0.4668], ["H", "2i", 0.3408, 0.143, 0.7893], ["H", "2i", 0.3287, 0.9735, 0.3175], ["H", "2i", 0.3207, 0.538, 0.4075], ["H", "2i", 0.3214, 0.2312, 0.5855], ["H", "2i", 0.3991, 0.0193, 0.5937], ["H", "2i", 0.3788, 0.6325, 0.1644], ["H", "2i", 0.36, 0.8415, 0.1116], ["H", "2i", 0.4019, 0.6379, 0.4949], ["H", "2i", 0.4173, 0.0124, 0.9177], ["H", "2i", 0.4362, 0.701, 0.0236], ["H", "2i", 0.4523, 0.674, 0.3498], ["Hg", "2i", 0.0955, 0.3468, 0.242], ["C", "2i", 0.0251, 0.7655, 0.4234], ["C", "2i", 0.019, 0.8339, 0.1113], ["C", "2i", 0.0927, 0.9517, 0.639], ["C", "2i", 0.1206, 0.1044, 0.5919], ["C", "2i", 0.1236, 0.6886, 0.9678], ["C", "2i", 0.1511, 0.1473, 0.9216], ["C", "2i", 0.1728, 0.2132, 0.0117], ["C", "2i", 0.1603, 0.7505, 0.0568], ["C", "2i", 0.1909, 0.7889, 0.3926], ["C", "2i", 0.2035, 0.9466, 0.3449], ["C", "2i", 0.3044, 0.0603, 0.8632], ["C", "2i", 0.2994, 0.1269, 0.5581], ["C", "2i", 0.3499, 0.6525, 0.4116], ["C", "2i", 0.344, 0.7307, 0.0906], ["Br", "2i", 0.1975, 0.4968, 0.7058], ["Br", "2i", 0.4233, 0.2941, 0.2379]], "relaxed_in": "r²SCAN+rVV10", "before_relaxation": {"source": "a measured one from the Crystallography Open Database", "space_group": "P-1", "cell": {"a": 8.066, "b": 8.812, "c": 12.985, "alpha": 79.35, "beta": 86.64, "gamma": 74.28}, "sites": [["N", "2i", 0.031, 0.2805, 0.0783], ["N", "2i", 0.0616, 0.0641, 0.3289], ["H", "2i", 0.0181, 0.662, 0.4551], ["H", "2i", 0.0597, 0.8345, 0.1661], ["H", "2i", 0.1902, 0.8645, 0.6506], ["H", "2i", 0.2245, 0.6412, 0.9079], ["H", "2i", 0.266, 0.9901, 0.8456], ["H", "2i", 0.2787, 0.1923, 0.0438], ["H", "2i", 0.2856, 0.1931, 0.4942], ["H", "2i", 0.3028, 0.1602, 0.8022], ["H", "2i", 0.3115, 0.9518, 0.3173], ["H", "2i", 0.3181, 0.5498, 0.3935], ["H", "2i", 0.3401, 0.1558, 0.6147], ["H", "2i", 0.3667, 0.0123, 0.5505], ["H", "2i", 0.3693, 0.6467, 0.1483], ["H", "2i", 0.3796, 0.8086, 0.0718], ["H", "2i", 0.3855, 0.6289, 0.4786], ["H", "2i", 0.3908, 0.0537, 0.9084], ["H", "2i", 0.4323, 0.6424, 0.0294], ["H", "2i", 0.4373, 0.6692, 0.3577], ["Hg", "2i", 0.0918, 0.3257, 0.2468], ["C", "2i", 0.0303, 0.7677, 0.4218], ["C", "2i", 0.035, 0.8035, 0.101], ["C", "2i", 0.0896, 0.9575, 0.6395], ["C", "2i", 0.1152, 0.101, 0.5925], ["C", "2i", 0.1308, 0.6918, 0.952], ["C", "2i", 0.1343, 0.1654, 0.9277], ["C", "2i", 0.1604, 0.2114, 0.0202], ["C", "2i", 0.1709, 0.732, 0.0434], ["C", "2i", 0.1879, 0.7858, 0.3897], ["C", "2i", 0.1988, 0.9373, 0.3421], ["C", "2i", 0.2869, 0.0853, 0.8655], ["C", "2i", 0.2923, 0.1169, 0.5602], ["C", "2i", 0.346, 0.6462, 0.4063], ["C", "2i", 0.354, 0.705, 0.0761], ["Br", "2i", 0.1836, 0.5022, 0.7005], ["Br", "2i", 0.4101, 0.2763, 0.2432]]}}, "measured": ["Measured at an unlisted temperature: a = 8.066 Å, b = 8.812 Å, c = 12.985 Å, α = 79.35°, β = 86.64° and γ = 74.28° (Hu et al., CrystEngComm, 2007; COD 7202783). The relaxed volume is 8.7% smaller. In the measured cell, the relaxed fractional coordinates put the farthest atom 0.68 Å from its measured place."], "notes_on_the_results": {"notes": ["DFT reaches this structure both by itself and after a learned potential has taken the relaxation's first steps. No distortion of lower symmetry was looked for, except any that an order of spins or orbitals brings, so the crystal may be unstable against one.", "Its volume ends 9% smaller than in the measured structure from which it began. The calculation leaves out thermal and zero-point expansion.", "The strongest bonds, judged by their lengths, form separate HgC₁₄N₂H₁₈Br₂ groups, and the shortest contact between those is H–H at 2.38 Å. Between atoms other than H it is N–C at 3.34 Å.", "The formation energy is relative to N₂ molecules, H₂ molecules, solid Hg, graphite and solid Br₂.", "No moments survive from a start with parallel spins.", "The band gap is direct, at the zone-boundary point k = (0, 0.5, 0.5). Here k is in the reciprocal axes of the conventional cell."]}, "run_times": {"relaxation_and_ground_state": ["The learned potential PET-MAD, first guess at the structure, which DFT may not use (74 atoms): 78 s on 4 vCPUs (AMD EPYC).", "r²SCAN+rVV10 single point, 3 runs (74 atoms, 12 k-points): from 9 s to 16 s (spin-polarised) on 16 vCPUs (AMD EPYC), summing to 40 s.", "r²SCAN+rVV10 relaxation, 5 runs (74 atoms): from 10 s (18 k-points, 2 steps) to 61 s (60 k-points, 2 steps) on 16 vCPUs, summing to 2.8 min.", "r²SCAN+rVV10 single point with band energies, 2 runs (74 atoms, 18 k-points): 14 s (bands at 24 k-points) and 84 s (bands at 69 k-points) on 16 vCPUs.", "r²SCAN+rVV10+SOC single point with band energies (74 atoms, 12 k-points, bands at 10 k-points): 46 s on 16 vCPUs (Intel Xeon).", "Together these used 99 vCPU-minutes."]}}